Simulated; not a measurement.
{"title": "the first reaction of F• near the Si–Si back bond of (*Si)₃SiBr, on Si(111), with one Br on each top Si atom", "sort": "an etchant's first reaction at a bond", "process": "chemical etching, by neutral molecules or atoms in a vacuum, with no ions, light or solvent", "equation": "the surface + F(g) → F (on the site's own Si46), with none of the surface's bonds parted", "notation": "A star marks an atom that is bound to the rest of the solid, a dot a dangling bond, and (g) one molecule or atom in the gas.", "surface": "Si(111), with one Br on each top Si atom. It was made from the H-ended face, with Br in place of each H.", "molecules": ["F, fluorine atom"], "method": {"slab": "The slab was cut from the bulk crystal, with 3 bilayers and an H-capped back. The lowest bilayer and its H are held. For this record DFT relaxed all but the 27 held atoms of the slab's 72 (Si₅₄H₉Br₉), in a periodic cell of 11.53 by 11.53 Å at 120° (1.15 nm²) that is 27.5 Å high.", "dft": "Plane-wave PAW DFT, with a cutoff of 570 eV (around which the plane waves fade out), a 2×2 mesh of k-points shifted from Γ by 0.5 and 0.5 of a step, Gaussian smearing of 0.01 eV and a dipole correction. Each gas is one molecule in a box, at the same cutoff. Structures were converged on r²SCAN+rVV10's own forces, to 0.03 eV/Å unless a doubt says otherwise, by our optimiser, in which a learned potential only chooses the next point. Each energy is then a single point with a search for lower electronic states, magnetic ones included. The values in HSE06-D3(BJ), rev-vdW-DF2 and RPBE are such single points on r²SCAN+rVV10's structures, and not those methods' own minima or saddles. RPBE has no dispersion term, so can put a state that dispersion binds, as it does a large adsorbed molecule, far too high.", "search": "Paths were searched with the potential PET-MAD (PET-MAD-S 1.6, learned from r²SCAN without spin), with D3(BJ) added. From 4 choices of reacting atoms it relaxed 97 poses with the bonds half made, tried to climb from 3 of them to saddles, and drove the bonds from 26 other starts, and found 2 paths, repeats included. The choices were of these sorts: at the reacting atom; at its neighbour. 2 of the lowest paths were then tried in DFT. The record gives one that runs downhill from the gas if there is one, and otherwise the lowest, preferring those without side reactions. Each saddle has a negative curvature in DFT, and was followed down on both sides. A lower path, or another reaction altogether, may exist. Any barrier between the gas and the path's start wasn't searched for in DFT. Beside those counts, a second search from 23 new starts, with another learned potential, offered DFT one further path. Paths that begin after some other reaction were refused.", "zero_point_terms": "They are harmonic, from the vibrations of 7 atoms at and around the reacting bonds, with all the others held.", "warnings": "The optimiser's points go through the program's interface for dynamics, which can warn of a trajectory's energy whenever the search jumps to an unrelated structure. A real change of electronic state at a given structure shows against its single point, and is then listed as a doubt."}, "known_errors": ["For five abstractions of H from silanes and germane by H or Br atoms in the gas, whose measured activation energies are 0.03 to 0.22 eV, r²SCAN+rVV10 and HSE06-D3(BJ) gave no barrier, and CCSD(T) on r²SCAN+rVV10's paths was 67% too low, so all missed our mark. The highest step of one atom's removal didn't predict the measured activation energies of eight whole etches of Si and SiO₂, and missed our mark. Three of those, all by halogens or their atoms, had a stage for which no path to a stable product was found, and the other five were off by 0.8 eV on average (about 80%).", "In a random 44 steps with a whole barrier, a harder search from another seed moved that by a mean 0.04 eV (3%), and lowered no highest saddle by over 0.05 eV, but in two it found only a barrier 0.3 or 0.5 eV (5 or 48%) higher. Of eight with a partial or stray path, it lowered one by 1.05 eV (75% of those barriers' mean). Of 11 with no barrier, it gave a saddle in one. ", "Energies are electronic ones, extrapolated to no smearing, with no zero-point, thermal or entropy terms and no spin–orbit coupling. They hold for this slab and coverage, and the slab's size wasn't varied for this case.", "Only this bond was searched, so the etchant may react more easily at another. "], "doubts": ["Semilocal DFT spreads an unpaired electron too widely, which usually lowers a radical's barriers, and can remove them.", "Some of these results are doubtful; see the notes after them."], "reacting_bonds": {"mechanism_searched": "A search for the cleavage of just this bond found no path from the whole etchant and surface. So this one asked only for the radical's binding to either of its atoms, and the equation tells what followed.", "how_the_search_began": "at the reacting atom", "bonds_to_form": ["Si46–F73"]}, "outcome": "One saddle was found on the path. The etchant first binds elsewhere (Si52–F73), so the path starts from there.", "values": [{"quantity": "barrier, from where the etchant first binds", "definition": "The energy of the saddle less that of the path's start.", "eV": {"r²SCAN+rVV10": 0.26, "HSE06-D3(BJ)": 0.24, "rev-vdW-DF2": 0.2, "RPBE": 0.19}, "agreement": "The slab's 3 methods with dispersion span 0.06 eV, or 23% of r²SCAN+rVV10's value.", "zero_point_term_to_add_eV": {"r²SCAN+rVV10": -0.03}}, {"quantity": "saddle's energy from the gas", "definition": "The energy of the saddle less that of the reactants apart. It's negative where the saddle lies below the gas's level.", "eV": {"r²SCAN+rVV10": -2.27, "HSE06-D3(BJ)": -1.75, "rev-vdW-DF2": -2.66, "RPBE": -1.95}, "agreement": "The slab's 3 methods with dispersion agree on the sign, and span 0.91 eV, or 40% of r²SCAN+rVV10's value. RPBE, without dispersion, has the same sign as r²SCAN+rVV10.", "zero_point_term_to_add_eV": {"r²SCAN+rVV10": 0.02}}, {"quantity": "reverse barrier, for a part of the step", "definition": "The energy of the saddle less that of the path's end.", "eV": {"r²SCAN+rVV10": 0.42, "HSE06-D3(BJ)": 0.45, "rev-vdW-DF2": 0.33, "RPBE": 0.3}, "agreement": "The slab's 3 methods with dispersion span 0.12 eV, or 29% of r²SCAN+rVV10's value.", "zero_point_term_to_add_eV": {"r²SCAN+rVV10": -0.03}}, {"quantity": "reaction energy", "definition": "The energy of the path's end less that of the reactants apart. It's negative where the step releases energy. The product is the minimum in which this path ends, and may not be the lowest.", "eV": {"r²SCAN+rVV10": -2.68, "HSE06-D3(BJ)": -2.2, "rev-vdW-DF2": -2.98, "RPBE": -2.25}, "agreement": "The slab's 3 methods with dispersion agree on the sign, and span 0.78 eV, or 29% of r²SCAN+rVV10's value. RPBE, without dispersion, has the same sign as r²SCAN+rVV10.", "zero_point_term_to_add_eV": {"r²SCAN+rVV10": 0.05}}], "states": {"about": "All of these are r²SCAN+rVV10's, unless a key names another method. An atom's number is its place in the cell, and a bonded neighbour is any atom within about 1.3 times the sum of the covalent radii, which at a saddle can be a mere contact. Energies count from the surface before the step, with any arriving gas far away. An imaginary wavenumber is from DFT's curvature along a direction that the optimiser's model gave, so its size is a lower limit. Bader's charges are left out where their basins were doubtful, and on a slab with covalent bonds between like atoms, where their signs can mislead. Löwdin's are on another scale, and are too positive by the electrons that their orbitals miss, as their mean shows. Atoms' moments are Hirshfeld's. A slab's gap and edges are those of the whole thin slab at its k-points, surface states and underside included, so they aren't the material's own. Those points omit Γ, so they can overstate even the slab's gap, and serve only to compare states. The dipole is the whole cell's, and is positive where its positive end is on top.", "in_order": [{"state": "the surface before the step", "is": "a minimum", "bonded_neighbours_Å": {"Si46": "Br64 2.23, Si45 2.35, Si37 2.35, Si43 2.35"}, "loewdin_charges_e": {"Si46": 0.31, "mean of all atoms": 0.04}, "gap_eV": {"r²SCAN+rVV10": 1.27, "HSE06-D3(BJ)": 1.71}, "band_edges_from_the_vacuum_eV": {"r²SCAN+rVV10": {"highest_filled": -5.68, "lowest_empty": -4.41}, "HSE06-D3(BJ)": {"highest_filled": -5.99, "lowest_empty": -4.28}}, "dipole_e_Å": -0.49}, {"state": "the arriving gas", "is": "an atom of F", "bonded_neighbours_Å": {"F73": "none"}, "loewdin_charges_e": {"F73": 0.0, "mean of all atoms": 0.0}, "moments_muB": {"molecule": 1.0, "F73": 1.0}}, {"state": "the path's start", "is": "a minimum", "energy_eV": -2.53, "lengths_Å": {"Si46–F73": 2.79}, "bonded_neighbours_Å": {"Si46": "Br64 2.22, Si43 2.35, Si37 2.35, Si45 2.37", "F73": "Si52 1.68"}, "loewdin_charges_e": {"Si46": 0.34, "F73": -0.51, "mean of all atoms": 0.04}, "gap_eV": {"r²SCAN+rVV10": 0.0, "HSE06-D3(BJ)": 0.0}, "dipole_e_Å": -0.62, "other_bonds_since_the_reactants": "Si52–F73 formed"}, {"state": "the saddle", "is": "a saddle", "energy_eV": -2.27, "lengths_Å": {"Si46–F73": 2.03}, "imaginary_wavenumber_per_cm": 220, "bonded_neighbours_Å": {"Si46": "F73 2.03, Br64 2.23, Si43 2.34, Si45 2.37, Si37 2.49", "F73": "Si52 1.93, Si46 2.03"}, "loewdin_charges_e": {"Si46": 0.51, "F73": -0.5, "mean of all atoms": 0.04}, "gap_eV": {"r²SCAN+rVV10": 0.0, "HSE06-D3(BJ)": 0.0}, "dipole_e_Å": -0.59, "other_bonds_since_the_reactants": "Si52–F73 formed"}, {"state": "the path's end", "is": "a minimum", "energy_eV": -2.68, "lengths_Å": {"Si46–F73": 1.66}, "bonded_neighbours_Å": {"Si46": "F73 1.66, Br64 2.25, Si43 2.36, Si45 2.40, Si37 2.62", "F73": "Si46 1.66"}, "loewdin_charges_e": {"Si46": 0.71, "F73": -0.5, "mean of all atoms": 0.04}, "gap_eV": {"r²SCAN+rVV10": 0.0, "HSE06-D3(BJ)": 0.0}, "dipole_e_Å": -0.57}]}, "structures": {"about": "Positions in Å of the reacting groups and the atoms that hold them, with the vacuum along +z. The minima and saddles are r²SCAN+rVV10's. The slab is periodic in its plane, so two bonded atoms may be printed a cell apart.", "the path's start": "Si37 5.82 5.53 13.75; Si43 1.94 5.56 13.76; Si45 3.82 2.23 13.80; Si46 3.87 4.48 14.55; Si52 0.22 4.31 14.87; Br64 3.99 4.55 16.77; F73 1.49 3.58 15.69", "the saddle": "Si37 5.69 5.45 13.82; Si43 1.92 5.66 13.70; Si45 3.83 2.20 13.78; Si46 3.62 4.38 14.69; Si52 0.23 4.35 14.73; Br64 4.16 4.60 16.84; F73 1.88 3.68 15.48", "the path's end": "Si37 5.63 5.46 13.84; Si43 1.91 5.59 13.77; Si45 3.89 2.20 13.76; Si46 3.53 4.28 14.88; Si52 -0.04 4.48 14.56; Br64 4.45 4.80 16.87; F73 2.31 3.52 15.71"}, "notes_on_the_results": {"doubts": ["One of the potential's lowest adsorbed complexes reacted as DFT relaxed it, by this step or another, so there may be a way with no barrier.", "In the path's start, the saddle and the path's end the total moment doesn't fit the number of electrons, since levels are partly filled over the k-points. That is no true spin state of one reacting site."]}, "run_times": ["r²SCAN+rVV10 relaxation, with the learned potential PET-MAD choosing the steps, 8 runs (72 to 73 atoms): 26 to 2,011 s each on 16 vCPUs (AMD EPYC, AMD EPYC 9755, Intel Xeon, Intel Xeon 6975P-C).", "r²SCAN+rVV10 single point, with a search for lower electronic states, 11 runs (72 to 73 atoms): 44 to 291 s each on 16 vCPUs (AMD EPYC, AMD EPYC 9755, Intel Xeon, Intel Xeon 6975P-C).", "search for the step's paths with the learned potential PET-MAD and D3(BJ), 2 runs (73 atoms): 1,462 to 2,781 s each on 16 vCPUs (AMD EPYC).", "starts for a second search with the learned potential PET-MAD and D3(BJ), 2 runs (73 atoms): 100 to 121 s each on 8 vCPUs (AMD EPYC).", "searches for saddles and their ends with a learned potential, and not DFT, 2 runs (73 atoms): 51 to 102 s each on one shared H100.", "search for the lowest product with the learned potential PET-MAD and D3(BJ) (73 atoms): 148 s on 16 vCPUs (AMD EPYC).", "r²SCAN+rVV10 relaxation of a molecule in the DFT code, with the learned potential PET-MAD choosing the steps (1 atoms): 19 s on 8 vCPUs (AMD EPYC).", "r²SCAN+rVV10 single point of a molecule in the DFT code, with a search for lower electronic states (1 atoms): 22 s on 8 vCPUs (AMD EPYC).", "rev-vdW-DF2 single point of a molecule in the DFT code, with a search for lower electronic states (1 atoms): 17 s on 8 vCPUs (AMD EPYC).", "RPBE single point of a molecule in the DFT code, with a search for lower electronic states (1 atoms): 8 s on 8 vCPUs (AMD EPYC).", "HSE06-D3(BJ) single point of a molecule in the DFT code, with a search for lower electronic states (1 atoms): 10 s on 8 vCPUs (AMD EPYC).", "rev-vdW-DF2 single point, with a search for lower electronic states, 4 runs (72 to 73 atoms): 72 to 128 s each on 16 vCPUs (AMD EPYC, Intel Xeon, Intel Xeon 6975P-C).", "RPBE single point, with a search for lower electronic states, 4 runs (72 to 73 atoms): 47 to 135 s each on 16 vCPUs (AMD EPYC, AMD EPYC 9755, Intel Xeon).", "HSE06-D3(BJ) single point, with a search for lower electronic states, 4 runs (72 to 73 atoms): 15 to 25 s each on one H100.", "r²SCAN+rVV10 force constants by finite differences in the DFT code, 6 runs (72 to 73 atoms): 509 to 1,897 s each on 16 vCPUs (AMD EPYC 9755, Intel Xeon 6975P-C).", "r²SCAN+rVV10 force constants by finite differences in the DFT code (1 atoms): 24 s on 8 vCPUs (AMD EPYC).", "single points on a second search's paths with the learned potential PET-MAD and D3(BJ) (73 atoms): 31 s on 4 vCPUs (AMD EPYC).", "r²SCAN+rVV10 search for saddles and their ends in the DFT code, with the learned potential PET-MAD choosing the steps, 2 runs (73 atoms): 1,979 to 3,929 s each on 16 vCPUs (AMD EPYC, Intel Xeon).", "rev-vdW-DF2 single points on 3 structures in the DFT code, with a search for lower electronic states (73 atoms): 372 s on 16 vCPUs (Intel Xeon).", "RPBE single points on 3 structures in the DFT code, with a search for lower electronic states (73 atoms): 558 s on 16 vCPUs (Intel Xeon).", "HSE06-D3(BJ) single points on 3 structures in the DFT code, with a search for lower electronic states (73 atoms): 45 s on one H100.", "search for open lines to the bond with the learned potential PET-MAD and D3(BJ) (73 atoms): 346 s on 16 vCPUs (Intel Xeon).", "r²SCAN+rVV10 search for a direct attack in the DFT code, with the learned potential PET-MAD choosing the steps, 8 runs (73 atoms): 1,193 to 3,935 s each on 16 vCPUs (AMD EPYC, Intel Xeon).", "search for an intact product with the learned potential PET-MAD and D3(BJ) (73 atoms): 197 s on 16 vCPUs (Intel Xeon)."]}